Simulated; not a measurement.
{"formula": "La5PtCu2", "space_group": "I4/mcm", "property": "magnetic ground state among collinear orders", "method": {"name": "r²SCAN", "program": "dft", "known_error": "On metals with no moment on V to Ni or in an f shell in our tests, it told rightly whether a magnet has a net moment or is an antiferromagnet in 4 of 7, gave moments to 7 of 18 that have no magnetic order, and made weak magnets' moments several times too large. Its competing phases and elements may have used any of our builds. Put on one zero, their energies agreed within 0.13 meV per atom in nine of ten, but about one magnetic run in fifty ended in another state."}, "notes": ["The moments are spins alone, and a site's is that within a sphere whose radius is about 0.4 of its atom's shortest bond.", "A label such as La2 counts that element's sites, in the structure's order.", "The values with spin–orbit coupling rest on a further run, with no atom moved and the spins started along c. All the others leave it out.", "The polarisation is averaged over about 0.1 eV."], "caution": "Some of these results are doubtful; see the notes after them.", "values": {"magnetic_order": "ferromagnetic", "kind_of_order_is_decided_in_this_method": false, "net_moment_μB_per_formula_unit": 1.89, "magnetisation_T": 0.1, "site_moments_μB": {"La2": 0.18, "Pt": 0.03}, "spin_polarisation_at_fermi_level_percent": 9, "with_spin_orbit": {"sizes_of_spin_moments_μB": {"La": {"from": 0.02, "to": 0.18}}, "net_spin_moment_μB_per_formula_unit": 1.95}, "without_it_on_the_same_k_points": {"sizes_of_spin_moments_μB": {"La": {"from": 0.02, "to": 0.19}}, "net_spin_moment_μB_per_formula_unit": 2.02}, "list_of_orders": [{"order": "parallel spins", "energy_meV_per_magnetic_atom": 0}, {"order": "no moments", "energy_meV_per_magnetic_atom": 16.0}]}, "structure": {"cell": {"a": 7.363, "c": 16.246}, "sites": [["La", "4c", 0, 0, 0], ["La", "16l", 0.1733, 0.6733, 0.1506], ["Pt", "4a", 0, 0, 0.25], ["Cu", "8h", 0.3841, 0.8841, 0]], "relaxed_in": "r²SCAN", "starting_structure": "a calculated one from the Alexandria database"}, "ground_state": {"method": "r²SCAN", "program": "dft", "energy_above_hull_meV_per_atom": 59}, "notes_on_the_results": {"notes": ["By their coarse meshes of k-points, the list's energies can be several meV off.", "The magnetic order is undecided, since a rougher run with opposed spins, which are slight within the atomic spheres, ended near or below parallel spins and wasn't followed up. The values are for the lowest of the other states. DFT often gives a metal weak moments that the real one lacks, so this one's may not be real.", "No state is clearly lower than this one, of those found from 29 collinear starts. The list's distances and energies, per magnetic atom, are from rougher runs with fewer k-points, on the structure relaxed from parallel spins. With the two compared states relaxed and with the full k-points, the best other state lies 13.5 meV per magnetic atom higher. One rougher run, whose opposed spins are slight within the atomic spheres, ended 1.7 meV per magnetic atom below parallel spins, and isn't counted among the other states. So parallel spins may lead by less or not at all. The atoms that count as magnetic here are 4/5 of the La."]}}